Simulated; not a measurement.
{"formula": "Ca2AuAs", "space_group": "Fm-3m", "property": "refractive index and optical absorption", "method": {"name": "r²SCAN by independent particles, moved to HSE06's gap, without excitons, local fields, phonons or spin–orbit coupling", "program": "dft", "known_error": "In our test on PbTe, whose gap spin–orbit coupling nearly closes, this method falsely made it a solar cell of 28% efficiency."}, "notes": ["If p, d or f levels of Au form a band edge, spin–orbit coupling mixes them, which can brighten a weak or forbidden transition, though not one that parity forbids.", "The remaining notes are on the crystal's structure and ground state.", "The ground state's two gaps alone don't show whether spin–orbit coupling has inverted the bands.", "With spin–orbit coupling a gap in r²SCAN is usually too narrow, unless the bands are inverted, so it needn't be nearer the real one than the gap without."], "caution": "Some of these results are doubtful; see the notes after them.", "values": {"refractive_index_at_long_wavelengths": 5.57, "electronic_permittivity": 31.0, "refractive_index_at_589_nm": 3.8, "abbe_number": null, "onset_of_direct_absorption_at_1_per_μm_eV": 0.55, "onset_above_band_gap_eV": 0.16, "onset_of_direct_absorption_at_10_per_μm_eV": 0.81, "direct_absorption_at_589_nm_per_μm": 62, "efficiency_of_an_ideal_solar_cell_0.5_μm_thick_by_direct_absorption_percent": 8.6}, "structure": {"cell": {"a": 7.224}, "sites": [["Ca", "8c", 0.25, 0.25, 0.25], ["Au", "4a", 0, 0, 0], ["As", "4b", 0.5, 0.5, 0.5]], "relaxed_in": "r²SCAN", "starting_structure": "a calculated one from the Open Quantum Materials Database"}, "ground_state": {"method": "r²SCAN", "program": "dft", "energy_above_hull_meV_per_atom": 57, "magnetic_order": "none"}, "notes_on_the_results": {"notes": ["Spin–orbit coupling takes much of HSE06's gap, so this spectrum, which lacks it, may be far from the real one.", "Every transition is moved down by 0.16 eV, which makes the least direct gap 0.38 eV, as in HSE06. That is also its band gap.", "The transition across r²SCAN's least direct gap, at L, is weak: its Kane energy 2|p|²/m is 0.17 eV, as a mean over polarisations. The first transition at that point whose mean Kane energy is 1 eV or more lies 0.16 eV higher.", "Up to 7 eV, the mean ε₂, smoothed, has peaks of 61 at 1.0 eV, 22 at 2.2 eV and 8.2 at 6.2 eV.", "Light of 589 nm lies above the direct gap, so the index there is the real part of a complex one, which we haven't tested and which can change fast with the wavelength. The index doesn't rise from 656 nm to 486, where it is 3.40 and 2.23, so it has no Abbe number.", "Sunlight (AM1.5G) offers 67.1 mA/cm² above the band gap of 0.38 eV, of which a film 500 nm thick on a mirror, with no reflection at its front, absorbs 65.2. With only the radiative loss of a perfect absorber with that gap, a film's efficiency would be 8.6%.", "Spin–orbit coupling, which is left out, narrows the least direct gap by 0.23 eV, and may move the onsets by as much. A solar cell's efficiency could be far from this one.", "Spin–orbit coupling may invert these bands, which would make this spectrum's edge false.", "The onsets share the error of HSE06's gap. In our tests on 27 semiconductors to which it gave under 1 eV, HSE06 missed the measured gap by 0.2 eV on average.", "The remaining notes are on the crystal's structure and ground state.", "In r²SCAN, a gap as narrow as this crystal's is often half the real one, or less."]}, "run_times": {"this_property": ["HSE06 single point with band energies (4 atoms, 6×6×6 k-mesh, bands at 2 k-points): 21 s on 16 vCPUs (AMD EPYC).", "r²SCAN single point with independent-particle optics, 2 runs (4 atoms, 6×6×6 k-mesh): 6 s (1 k-point for the optics, 17 empty bands) and 35 s (29 empty bands) on 4 vCPUs (AMD EPYC).", "Together these used 8.3 vCPU-minutes."]}}